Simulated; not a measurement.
{"property": "adsorption energy", "adsorbate": "C2H6", "adsorbate_name": "ethane", "adsorbate_formula": "C2H6", "surface": "bare monoclinic ZrO₂(-111)", "series": ["Adsorption of ethyl compounds, EtX, on bare monoclinic ZrO₂(-111), changing the head group X", "Adsorption of the C2 hydrocarbons on bare monoclinic ZrO₂(-111), changing the order of the C–C bond", "Adsorption of C2H6 on bare oxides, changing the oxide", "Adsorption of C2H6 on monoclinic ZrO₂(-111), changing how the surface is ended"], "definition": "The energy of the slab with one adsorbate, less those of the relaxed clean slab and the free adsorbate, so that a negative one means binding. It has no zero-point, thermal or spin–orbit term.", "method": "Plane-wave PAW DFT, with a dipole correction and Gaussian smearing of 0.01 eV, extrapolated to none. r²SCAN+rVV10 relaxed the slabs at a cutoff of 570 eV with the Γ point. rev-vdW-DF2, RPBE-D3, HSE06-D3 and ωB97M-V are self-consistent single points on those structures, at 510 eV (570 for ωB97M-V). D3 is the dftd3 library's, with zero damping for RPBE and Becke–Johnson damping for HSE06. The free adsorbate is in a box, at Γ. The DFT code's cutoffs are the middle of a smooth edge, and its single points have its search for lower electronic states. The slab's runs have no spin, and that with the adsorbate was tested for a magnetic state.", "slab": "The slab was cut from the bulk crystal, with 3 trilayers, of which the lowest is held. Its back is bare and relaxed. Its cell has 72 O and 36 Zr, and one adsorbate on one side, which is 0.75 per nm².", "search": "The learned potential PET-MAD with D3 proposed poses from 80 starts and 48 further moves. DFT took a few steps in 10 trials, and went on to relax 4. The search was for the whole molecule, and didn't look for its reactions, whose products may lie much lower. Starts were put in contact, so a barrier may lie between the gas and a structure here.", "known_errors": "Against 25 measured energies of small molecules on bare MgO, TiO₂ and ZnO, r²SCAN+rVV10 passed our check. It missed them by 0.12 eV on average (20% of their mean), always binding too strongly, and changes between like cases by 0.08 eV (23%). The other methods' errors in the energies were 9% in rev-vdW-DF2, 17% in RPBE-D3, 24% in HSE06-D3 and 19% in ωB97M-V. In 76 adsorptions of molecules on silicon and, less often, its oxide and nitride, mostly weak ones, the mean differences from our values corrected to CCSD(T) were 8% (0.05 eV) for r²SCAN+rVV10, 10% for rev-vdW-DF2, 12% for ωB97M-V, 15% for RPBE-D3 and 17% for HSE06-D3. In 70 random cases, two searches that were at least as thorough as this one differed by over 0.05 eV in five (by up to 1.2 eV, or about 50%), and in a sixth only one of them found a minimum with the molecule whole. So a lower structure is missed in a few per cent or more. In 25 cases, 1.3 to 2 times the area moved the energy by 0.02 eV on average (1%), and 0.19 at most. In 27 cases on nine crystalline faces, a slab half as thick again moved it by 0.01 eV on average (1%) and 0.08 at most, but on rutile TiO₂(110) the thickness moved it by up to 0.3 eV (12%).", "adsorption_energy_eV": {"r²SCAN+rVV10": -0.41, "rev-vdW-DF2": -0.32, "RPBE-D3": -0.35, "HSE06-D3": -0.45, "ωB97M-V": -0.44}, "agreement": "The 5 functionals agree on the sign. They span 0.13 eV, or 32% of r²SCAN+rVV10's value.", "in_r²SCAN+rVV10": {"geometry": {"about": "A bond here is a distance within 0.4 Å of the sum of two covalent radii, or 0.3 Å with H, and a partial one within about 0.7 Å.", "binding": "Its H is near enough to the surface's Zr for a long or partial bond.", "bonds_to_the_surface": {"adsorbate H (which had bonds to 1 C) to surface Zr (which had bonds to 6 O)": {"ang": [2.66], "bond_index_ICOBI": [0.02]}}, "height_of_its_lowest_C_over_the_outermost_O_ang": 1.81, "its_most_changed_bonds_free_and_adsorbed_ang": {"C–H": [[1.091, 1.098], [1.091, 1.097], [1.091, 1.094], [1.091, 1.09]], "C–C": [[1.522, 1.519]]}, "largest_move_in_the_slab_but_for_H_ang": {"O": 0.11}, "shortest_distance_to_its_periodic_images_ang": 9.45}, "parts_of_the_energy_eV": {"straining_the_slab": 0.02, "straining_the_adsorbate": 0.02, "joining_the_two_in_those_shapes": -0.45}, "rVV10's_term_within_the_whole_eV": -0.22, "bader_charges_e": {"net_on_the_adsorbate's_atoms": 0.01, "at_its_closest_bonds_before_and_after": {"adsorbate H (which had bonds to 1 C)": [-0.02, -0.03], "surface Zr (which had bonds to 6 O)": [2.65, 2.65]}}, "dipole_of_the_free_adsorbate_debye": 0.0, "shift_of_the_vacuum_level_on_adsorption_eV": -0.24, "structure": {"about": "In Å, from the slab's nearest atom, with z along the outward normal.", "cell_ang": [[11.97, 0.0, 0.0], [-4.981, 11.115, 0.0], [0.0, 0.0, 30.0]], "adsorbate": ["C 1.64 -1.86 2.35", "C 3.07 -2.26 2.63", "H 1.60 -1.00 1.68", "H 1.12 -1.57 3.26", "H 1.07 -2.71 1.95", "H 3.64 -1.42 3.03", "H 3.59 -2.58 1.72", "H 3.14 -3.09 3.34"], "nearest_atoms_of_the_slab": ["O 0.00 0.00 0.00", "O 2.74 0.96 0.54", "O 2.63 -1.51 -0.70", "O -0.59 -3.65 0.10", "Zr 0.61 -2.09 -0.60", "O 1.86 -3.85 -0.39", "Zr 3.79 -3.32 -0.89", "O 5.66 -3.73 0.00", "Zr 1.23 1.88 -0.37", "Zr 3.86 0.16 -0.90", "Zr 0.56 -5.54 -0.36", "O 5.01 -1.74 -1.61", "O 5.73 0.07 0.10"]}}, "orbital_levels_from_the_vacuum_eV": {"about": "A thin slab's edges differ from a thick crystal's, and may be those of either face. An empty level within 1.2 eV of the vacuum is left out.", "r²SCAN+rVV10": {"clean_slab_over_the_whole_zone": {"highest_filled": -6.85, "lowest_empty": -2.74}, "free_adsorbate": {"highest_filled": -8.42}, "with_the_adsorbate_on_the_mesh": {"highest_filled": -6.65, "lowest_empty": -2.48, "shares_of_those_on_the_adsorbate": [0.0, 0.0]}}, "HSE06": {"clean_slab_over_the_whole_zone": {"highest_filled": -7.54, "lowest_empty": -2.34}, "free_adsorbate": {"highest_filled": -9.18}, "with_the_adsorbate_on_the_mesh": {"highest_filled": -7.34, "lowest_empty": -2.09, "shares_of_those_on_the_adsorbate": [0.0, 0.0]}}}, "runs_below": "They are those on the slab with its adsorbate, and any that ran out of memory. The references' had like inputs, and are left out with their warnings. The first steps were stopped after six on purpose, which the DFT code can call a failure.", "run_times": ["search for poses with the learned potential PET-MAD-S 1.6.0 and D3 (116 atoms): 1,765 s on 16 vCPUs (AMD EPYC).", "r²SCAN+rVV10 first steps from several poses in the DFT code, 3 runs (116 atoms): 277 to 552 s each on 8 vCPUs (AMD EPYC).", "r²SCAN+rVV10 relaxation, 4 runs (116 atoms): 112 to 476 s each on 8 vCPUs (AMD EPYC).", "r²SCAN+rVV10 single point (116 atoms): 416 s on 8 vCPUs (AMD EPYC).", "rev-vdW-DF2 and RPBE single points (116 atoms): 61 s on 8 vCPUs (AMD EPYC).", "HSE06 single point (116 atoms): 19 s on one H200.", "ωB97M-V single point (116 atoms): 32 s on one H200."]}